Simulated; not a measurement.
{"formula": "Tl5PuSe4", "space_group": "C2/m", "property": "Bader charges", "method": {"name": "r²SCAN+rVV10, with Bader's analysis of the density", "program": "our DFT code", "known_error": "In our tests on over 100 crystals, our DFT code's and VASP's mean charges of an element differed by 0.01 e in the median, and by about 0.3 e at most, in perchlorates, where our DFT code's match a calculation with all the electrons."}, "notes": ["Sites are numbered by element in the order of the structure's list, and are given only where an element's atoms differ by 0.05 e or more.", "A Bader charge is not an oxidation state: in a salt it's usually smaller, and in an alloy it also counts how the atoms share the space.", "Our own script averages the atoms' charges, and gives any maximum of the density on a bond between two like atoms of a non-metal or metalloid to those atoms.", "The values leave out spin–orbit coupling.", "The remaining notes are on the crystal's structure and ground state.", "A partly filled 5f shell has several states in r²SCAN, and a calculation can end in one that is up to 0.1 eV per atom above the lowest, with another gap and another ranking of the magnetic orders.", "r²SCAN puts the filled 5f levels of plutonium too high and the empty ones too low, so the real gap may be much wider than r²SCAN's.", "The ground state's band edges weren't searched for again with spin–orbit coupling, so its gap with that may be too wide. The ground state's two gaps alone don't show whether spin–orbit coupling has inverted the bands.", "With spin–orbit coupling a gap in r²SCAN+rVV10 is usually too narrow, unless the bands are inverted, so it needn't be nearer the real one than the gap without.", "r²SCAN+rVV10 can choose the wrong magnetic order, or give one to a crystal that really has none."], "caution": "The crystal's structure or ground state is in some doubt; see the notes after the results.", "structure": {"cell": {"a": 18.636, "b": 4.358, "c": 8.414, "beta": 115.79}, "sites": [["Tl", "2a", 0, 0, 0], ["Tl", "4i", 0.2918, 0, 0.1857], ["Tl", "4i", 0.3511, 0, 0.7203], ["Pu", "2c", 0, 0, 0.5], ["Se", "4i", 0.1622, 0, 0.5352], ["Se", "4i", 0.4581, 0, 0.2399]], "relaxed_in": "r²SCAN+rVV10", "starting_structure": "a calculated one from the Alexandria database"}, "values": {"mean_charges_e": {"Tl": 0.46, "Pu": 1.72, "Se": -1.0}, "charges_of_unlike_sites_e": {"Tl1": 0.52, "Tl2": 0.43, "Tl3": 0.46, "Se1": -0.95, "Se2": -1.06}, "mean_basin_volumes_Å3": {"Tl": 31.3, "Pu": 21.8, "Se": 32.3}}, "ground_state": {"method": "r²SCAN+rVV10", "program": "our DFT code", "energy_above_hull_meV_per_atom": 16, "magnetic_order": "antiferromagnetic"}, "notes_on_the_results": {"notes": ["The remaining notes are on the crystal's structure and ground state.", "The ground state's moments on plutonium are the spins alone, without the orbital moments that spin–orbit coupling brings. The real moments on plutonium, and their order, may be quite different, or they may vanish."]}, "run_times": {"this_property": ["Our DFT code, r²SCAN+rVV10 single point with Bader charges (20 atoms, 80 k-points, spin-polarised): 2.2 min on 16 vCPUs (AMD EPYC)."]}}